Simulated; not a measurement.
{"formula": "Cs3Na(O2)4", "space_group": "I-42m", "property": "orbital make-up of the electronic states", "method": {"name": "r²SCAN, with Löwdin's projections of the states", "program": "our DFT code", "known_error": "In our tests on 61 crystals, our DFT code and VASP agreed within 0.05 eV on a centre and 1 point on a share nine times in ten, but another choice of orbitals often changes a share by 10 to 60% of itself, and typically moves a centre by 0.1 eV, or by 0.3 for an early metal's d and 0.7 for a metal's p."}, "notes": ["Our DFT code projects the states on free atoms' orbitals, made orthogonal by Löwdin's method, and our own script averages over energy, so counts and shares are approximate.", "A shell's centre is the mean energy of the middle 80% of its filled states, over all its element's atoms, and its marks are the means around their 10% and 90% points. Its count includes its share of the bonds, so a formally empty shell has one too.", "What a shell has below the lowest energy that is counted, as in the 2s bands of N, O and F, is left out, so its count can be short.", "Energies are from the valence-band top, and states are counted down to −12 eV, or −17 for Cs 5p. A shell may have gaps between its marks, so its centre is a mean and needn't be a level. Weight in a distant band can pull a mark far out, and the centre too.", "The shares of the highest filled and the lowest empty state are means over any states that are degenerate with them. Those within 0.3 eV can differ, since a flatter band nearby can outweigh that state.", "The rest of the states lies in shells that aren't named, such as most elements' outer s, or in no orbital, as between the atoms. Most metals' empty p shells aren't projected on, so their neighbours' counts and shares take in part of that weight.", "The empty d shell of Cs isn't projected on, so the other atoms' shares take in part of that weight.", "These states are calculated without spin–orbit coupling, which would split Cs 5p.", "The remaining notes are on the crystal's structure and ground state.", "Where the moments lie on non-metals, the gap in r²SCAN can be far narrower than a hybrid functional's.", "r²SCAN can choose the wrong magnetic order, or give one to a crystal that really has none."], "structure": {"cell": {"a": 7.87, "c": 8.294}, "sites": [["Cs", "2a", 0, 0, 0], ["Cs", "4d", 0, 0.5, 0.25], ["Na", "2b", 0, 0, 0.5], ["O", "8i", 0.1497, 0.1497, 0.308], ["O", "8i", 0.2302, 0.2302, 0.4271]], "relaxed_in": "r²SCAN", "starting_structure": "a calculated one from the Alexandria database"}, "values": {"filled_shells": {"Cs 5p": {"electrons_per_atom": 5.9, "centre_eV": -8.09, "lower_mark_eV": -8.6, "upper_mark_eV": -6.6}, "O 2p": {"electrons_per_atom": 4.3, "centre_eV": -4.29, "lower_mark_eV": -7.2, "upper_mark_eV": -0.3}}, "shares_within_0.3_eV_of_the_valence_band_top_percent": {"O 2p": 96, "the rest": 4}, "shares_within_0.3_eV_of_the_conduction_band_bottom_percent": {"O 2p": 96, "the rest": 4}, "shares_of_the_highest_filled_state_percent": {"O 2p": 97, "the rest": 3}, "shares_of_the_lowest_empty_state_percent": {"O 2p": 95, "the rest": 5}}, "ground_state": {"method": "r²SCAN", "program": "our DFT code", "energy_above_hull_meV_per_atom": 44, "magnetic_order": "antiferromagnetic"}, "notes_on_the_results": {"notes": ["The highest energy at which Cs 5p holds most of the states is −7.64 eV, and the next band begins 0.60 eV above that."]}, "run_times": {"this_property": ["Our DFT code, r²SCAN single point with density of states (12 atoms, 6×6×6 k-mesh, 10×10×10 k-mesh for the density of states, spin-polarised): 4.0 min on 16 vCPUs (Intel Xeon)."]}}